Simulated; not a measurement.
{"formula": "Bi5Ru2O12", "space_group": "C2/m", "property": "pair of antisites", "of": {"defect": "Bi and Ru on each other's sites", "charge": 0}, "method": {"name": "r²SCAN supercell, relaxed in a fixed cell", "program": "dft", "known_error": "It wasn't checked against measurement; in our tests larger cells changed it by up to 0.52 eV, and may change it by more where the two atoms aren't neighbours or leave their sites."}, "notes": ["Only the neutral defect was calculated, though in a crystal with a gap a charged one may cost less.", "An element's sites are numbered in the order in which the structure lists them.", "The values leave out spin–orbit coupling.", "The remaining notes are on the crystal's structure and ground state.", "The magnetic orders were compared without spin–orbit coupling, which is strong on Ru, and can change which is lowest.", "r²SCAN can choose the wrong magnetic order, or give one to a crystal that really has none."], "caution": "The crystal's structure or ground state is in some doubt; see the notes after the results.", "structure": {"cell": {"a": 12.797, "b": 5.94, "c": 7.562, "beta": 107.76}, "sites": [["Bi", "2a", 0, 0, 0], ["Bi", "4i", 0.3051, 0, 0.1466], ["Bi", "4i", 0.3063, 0, 0.6701], ["Ru", "4h", 0, 0.2359, 0.5], ["O", "4i", -0.0025, 0, 0.6851], ["O", "4i", 0.4988, 0, 0.6689], ["O", "8j", 0.1542, 0.2509, 0.0813], ["O", "8j", 0.1596, 0.2522, 0.5887]], "relaxed_in": "r²SCAN", "starting_structure": "a calculated one from the Alexandria database"}, "values": {"energy_to_exchange_two_nearby_atoms_eV": null}, "ground_state": {"method": "r²SCAN", "program": "dft", "energy_above_hull_meV_per_atom": 22, "magnetic_order": "antiferromagnetic"}, "notes_on_the_results": {"notes": ["Its energy isn't settled. It changes the moments of atoms over 5.1 Å away by up to 0.8 μB, so the supercell has left the crystal's magnetic state. In a supercell of 114 atoms that repeats every 11.7 Å, the calculation gave 1.59 eV for the exchange of Bi2–Ru (3.42 Å). The swap is set against the supercell relaxed without it, which lies 0.06 eV under the undistorted crystal. The cell's net moment changed by 4.00 μB. A lone swap's energy in this crystal may be very different, so nothing here counts as a value. A learned potential (PET-OMat) gave DFT its first guess.", "The remaining notes are on the crystal's structure and ground state.", "The ground state's band edges weren't searched for again with spin–orbit coupling, so its gap with that may be too wide.", "Without a U, the gap in r²SCAN of a compound with moments on an open d shell can be several times too narrow."]}, "run_times": {"this_property": ["The learned potential PET-OMat, relaxations of a supercell with an antisite pair (114 atoms, 4 defect positions): 79 s on 16 vCPUs (Intel Xeon).", "r²SCAN relaxation in a fixed cell, 5 runs (114 atoms, 8 k-points, spin-polarised): from 4.1 min to 10 min (both of those: 10 steps) on 16 vCPUs, summing to 43 min.", "r²SCAN single point, 8 runs (spin-polarised): from 87 s (38 atoms, 108 k-points) to 15 min (114 atoms, 36 k-points) on 16 vCPUs (Intel Xeon), summing to 44 min.", "r²SCAN single point (38 atoms, 24 k-points, spin-polarised): 3 s on one H100 GPU.", "Together these used 23 vCPU-hours and 3 s of an H100.", "Its runs, timed or not, include those on the perfect crystal."]}}